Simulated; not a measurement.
{"formula": "U2Pt2In", "space_group": "P4/mbm", "property": "plasma frequency and Fermi velocity", "method": {"name": "r²SCAN", "program": "The DFT code and BoltzTraP2 26.3.1", "known_error": "In our tests on 28 metals, its plasma frequencies missed the measured ones by 13% in the median and were mostly too high, most of all in the magnets Fe and FeSn, at 1.7 and 2.6 times the measured."}, "notes": ["BoltzTraP2 interpolated the bands from 3900 irreducible k-points. The sums over the Fermi surface are at 300 K, without spin–orbit coupling, averaged over magnetic domains. The plasma frequency is Drude's, unscreened. All electrons are taken to have one mean free path λ, which isn't calculated. Correlations that make electrons heavier are left out.", "In reality an actinide's 5f bands are much changed by spin–orbit coupling and by correlation, which are left out, so these figures are only a rough guide wherever those bands reach the Fermi level.", "These are the figures of the magnetic order that is given, and can change much with that order.", "The remaining notes are on the crystal's structure and ground state.", "A partly filled 5f shell has several states in r²SCAN, and a calculation can end in one that is up to 0.1 eV per atom above the lowest, with another gap and another ranking of the magnetic orders. In our tests, r²SCAN's volumes for metals with moments on uranium ran from 4% too small to 7% too large.", "DFT can miss strong correlation in the 5f bands of uranium, so the real states at the Fermi level may be quite different.", "r²SCAN can give a metal moments that are too large, or that the real one lacks, and can choose the wrong order."], "caution": "The crystal's structure or ground state is in some doubt; see the notes after the results.", "values": {"plasma_frequency_eV": 2.03, "rms_fermi_velocity_1e5_m_per_s": 1.88, "resistivity_times_mean_free_path_1e-16_ohm_m2": 25.2, "lowest_plasma_frequency_eV": 1.96, "highest_plasma_frequency_eV": 2.16, "resistivity_times_mean_free_path_along_best_axis_1e-16_ohm_m2": 21.4, "resistivity_times_mean_free_path_along_worst_axis_1e-16_ohm_m2": 27.7}, "structure": {"cell": {"a": 7.787, "c": 3.73}, "sites": [["U", "4g", 0.172, 0.672, 0], ["Pt", "4h", 0.3688, 0.8688, 0.5], ["In", "2b", 0, 0, 0.5]], "relaxed_in": "r²SCAN", "starting_structure": "a calculated one from the Materials Project"}, "ground_state": {"method": "r²SCAN", "program": "dft", "energy_above_hull_meV_per_atom": 0, "magnetic_order": "antiferromagnetic", "kind_of_order_is_decided_in_this_method": false}, "notes_on_the_results": {"notes": ["The plasma frequency is 1.96 eV in the ab plane and 2.16 along c, with a root mean square of 2.03. On their own k-mesh, these sums have 1.01 states per eV and atom at the Fermi level.", "The resistivity times λ is 27.7 × 10⁻¹⁶ Ω m² in the ab plane and 21.4 along c, with a harmonic mean of 25.2.", "The remaining notes are on the crystal's structure and ground state.", "The crystal's relaxation began in space group P4_2/mnm with 20 atoms in the primitive cell, and ended within 0.03 Å of the higher symmetry of space group P4/mbm.", "The ground state's moments on uranium are the spins alone, without the orbital moments that spin–orbit coupling brings. The real moments on uranium, and their order, may be quite different, and in many such metals they vanish.", "The magnetic order is undecided, since the lowest states are too close to rank with confidence.", "In its magnetic order, a distortion shifts atoms by up to 0.01 Å, which is averaged out in the structure that is given."]}, "run_times": {"this_property": ["r²SCAN single point with band energies, 27 runs (20 atoms, 200 k-points, spin-polarised): from 2.3 min (bands at 91 k-points) to 9.7 min (bands at 325 k-points) on 16 vCPUs, summing to 2.4 h.", "BoltzTraP2, band interpolation and Boltzmann transport, 5 runs (20 atoms, 32 bands): from 6 s (42 irreducible k-points) to 32 s (1,458 irreducible k-points) on 4 vCPUs (AMD EPYC), summing to 65 s.", "BoltzTraP2, band interpolation and Boltzmann transport (20 atoms, 32 bands, 3,900 irreducible k-points): 66 s on 32 vCPUs (Intel Xeon).", "Together these used 39 vCPU-hours."]}}